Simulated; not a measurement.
{"formula": "SmScO3", "space_group": "Pnma", "property": "the electronic and static permittivities, Born charges and optical vibrations at Γ", "method": {"name": "the dielectric response, starting from the crystal as relaxed in PBE+D3", "program": "our DFT code", "run_in": "PBE+D3", "as_run": ["Our DFT code calculated the response to a field and the vibrations at Γ by perturbation theory in PBE+D3, for the relaxed crystal."], "by_quantity": ["birefringence: PBE+D3, of the electrons alone, at long wavelengths; in size", "refractive index: PBE+D3, of the electrons alone, at long wavelengths"], "in_general": "Perturbation theory gives the electronic permittivity and, except in most magnets, the Born charges. Where it can't take the ground state's functional, another stands in. Harmonic vibrations give the ions' part. Against measurements, r²SCAN's electronic permittivity was typically 5% off (HSE06's 2%), at worst 31% high or 66% low, and the top frequency 3%. Across 120 crystals, r²SCAN's static permittivity was typically 4% off below 20, and 21% above. Our DFT code gives the electrons' response and force constants. A repeat uses VASP. Our own scripts take slopes where runs give only forces or Berry phases, impose symmetry and sum rules, find the modes, and apply Gonze and Lee's formulas.", "caveats": ["Our PAW files hold the 4f electrons of Sm in the core, as those of a trivalent ion, so its 4f moments and levels are left out unless a method treats that shell by name."]}, "notes": ["Our DFT code calculated the response to a field and the vibrations at Γ by perturbation theory in PBE+D3, for the relaxed crystal."], "values": {"electronic_permittivity": 4.83, "static_permittivity": 25.5, "refractive_index": 2.198, "birefringence": 0.063, "lowest_optical_vibration_at_Γ_in_cm⁻¹": 85, "highest_vibration_at_Γ_without_the_longitudinal_shift_in_cm⁻¹": 655, "highest_vibration_at_Γ_with_the_longitudinal_shift_in_cm⁻¹": 659}, "structure": {"cell": {"a": 5.773, "b": 7.966, "c": 5.511}, "sites": [["Sm", "4c", 0.0602, 0.25, 0.4825], ["Sc", "4a", 0, 0, 0], ["O", "4c", 0.454, 0.25, 0.6173], ["O", "8d", 0.1971, 0.5614, 0.6951]], "relaxed_in": "PBE+D3", "starting_structure": "a measured one from the Crystallography Open Database"}, "notes_on_the_results": {"notes": ["Electronic permittivity ε∞, with the ions held: 4.89 along a, 4.66 along b and 4.94 along c, with a mean of 4.83. Well below the gap and above the vibrations, the mean gives a refractive index of 2.198, and the birefringence is 0.063.", "Born charges in e, as means over directions: Sm +3.93 (principal values +3.57, +3.91 and +4.30), Sc +4.05, O1 −2.68 (principal values −3.12, −2.94 and −1.97), O2 −2.65 (principal values −3.33, −2.48 and −2.13).", "Static permittivity, with the ions free and the cell held: 23.0 along a, 26.8 along b and 26.8 along c, with a mean of 25.5. Of the 20.7 that the ions add to the mean, 4.13 comes from the vibration at 137 cm⁻¹ (kinetic energy 68% O, 20% Sm and 12% Sc), 3.64 from that at 167 cm⁻¹ (56% O, 29% Sm and 15% Sc) and 1.82 from that at 195 cm⁻¹ (41% O, 33% Sm and 26% Sc). The lowest vibration that adds 0.1 or more is at 99 cm⁻¹ (82% Sm and 13% Sc), and adds 0.23. The polar vibrations' mean frequency, weighted by what each adds and taken over inverse squares, is 194 cm⁻¹.", "Optical vibrations at Γ, without the longitudinal shift, run from 85 to 655 cm⁻¹, and number 57. The lowest one's kinetic energy is 76% Sm and 17% O, and the highest one's 100% O. With the field that a long polar wave brings, the highest frequency in any direction is 659 cm⁻¹, and that vibration's kinetic energy is 76% O and 20% Sc."]}, "run_times": {"this_calculation": ["Our DFT code, PBE+D3 DFPT Γ-point phonons, permittivity and Born charges with their ground state (20 atoms, 36 k-points, 144-point k-mesh for the field's response in a reduced basis): 2.7 min on 16 vCPUs (AMD EPYC)."]}}